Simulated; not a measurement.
{"formula": "Ca2AuZn7", "space_group": "P-4m2", "property": "orbital make-up of the electronic states", "method": {"name": "r²SCAN, with Löwdin's projections of the states", "program": "our DFT code", "known_error": "In our tests on 61 crystals, our DFT code and VASP agreed within 0.05 eV on a centre and 1 point on a share nine times in ten, but another choice of orbitals often changes a share by 10 to 60% of itself, and typically moves a centre by 0.1 eV, or by 0.3 for an early metal's d and 0.7 for a metal's p."}, "notes": ["Our DFT code projects the states on free atoms' orbitals, made orthogonal by Löwdin's method, and our own script averages over energy, so counts and shares are approximate.", "A shell's centre is the mean energy of the middle 80% of its filled states, over all its element's atoms, and its marks are the means around their 10% and 90% points. Its count includes its share of the bonds, so a formally empty shell has one too.", "In our tests against measurement (in arXiv:1505.05245 and arXiv:2007.11150), r²SCAN put the d states of Zn and Cd 1.6 to 3.2 eV too high.", "Energies are from the Fermi level, and states are counted down to −12 eV, or −17 for Zn 3d. A shell may have gaps between its marks, so its centre is a mean and needn't be a level. Weight in a distant band can pull a mark far out, and the centre too.", "Densities of states are of both spins, and are converged to about 5%, except beside narrow peaks and in dips. Those at the Fermi level are averaged over about 0.1 eV, so beside a steep edge they take in its tail.", "The empty d shell of Ca is projected on for the shares, and not for the counts.", "The d shell of Ca is wide enough to take in part of the neighbours' states, so its weight at the Fermi level can be too high.", "These states are calculated without spin–orbit coupling, which would split Au 5d."], "caution": "Some of these results are doubtful; see the notes after them.", "structure": {"cell": {"a": 4.146, "c": 10.918}, "sites": [["Ca", "2g", 0, 0.5, 0.2538], ["Au", "1a", 0, 0, 0], ["Zn", "1b", 0.5, 0.5, 0], ["Zn", "1c", 0.5, 0.5, 0.5], ["Zn", "1d", 0, 0, 0.5], ["Zn", "2g", 0, 0.5, 0.6328], ["Zn", "2g", 0, 0.5, 0.8583]], "relaxed_in": "r²SCAN", "starting_structure": "a calculated one from the Alexandria database"}, "values": {"filled_shells": {"Au 5d": {"electrons_per_atom": 9.8, "centre_eV": -4.93, "lower_mark_eV": -6.6, "upper_mark_eV": -3.8}, "Zn 3d": {"electrons_per_atom": 10.0, "centre_eV": -7.49, "lower_mark_eV": -8.0, "upper_mark_eV": -6.9}}, "states_at_the_fermi_level_per_eV_per_atom": 0.45, "mean_states_per_eV_per_atom_in_ranges_from_the_fermi_level": {"−1.5 to 0 eV": 0.39, "−0.3 to 0 eV": 0.45, "0 to 0.3 eV": 0.41, "0 to 1.5 eV": 0.38}, "shares_at_the_fermi_level_percent": {"Ca 3d": 30, "Au 5d": 2, "Zn 3d": 1, "the rest": 67}, "states_at_the_fermi_level_per_eV_per_atom_of_its_element": {"Ca 3d": 0.67, "Au 5d": 0.068, "Zn 3d": 0.007}}, "ground_state": {"method": "r²SCAN", "program": "our DFT code", "energy_above_hull_meV_per_atom": 60, "magnetic_order": "none"}, "notes_on_the_results": {"notes": ["Within 1.5 eV of the Fermi level the density of states, per eV and atom and averaged over about 0.1 eV, is highest (0.46) at −0.10 eV. Within 1.5 eV of the Fermi level it is lowest (0.31) at the upper end of that range.", "The rest of the states lies in shells that aren't named, such as most elements' outer s, or in no orbital, as between the atoms. At the Fermi level it is so large that the named shells are a poor description. Most metals' empty p shells aren't projected on, so their neighbours' counts and shares take in part of that weight."]}, "run_times": {"this_property": ["Our DFT code, r²SCAN single point with density of states, 2 runs (10 atoms, 324 k-points, 1,536-point k-mesh for the density of states): 27 to 29 s each on 16 vCPUs (AMD EPYC).", "Of these, the runs added for the analysis of the shells (methods run: r²SCAN) used 7.2 vCPU-minutes.", "Of these, the runs added for the analysis of the Fermi level (methods run: r²SCAN) used 7.7 vCPU-minutes.", "A calculation may also rest on runs that weren't added for it."]}}